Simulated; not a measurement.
{"formula": "LiBrO4·H2O", "space_group": "C2/c", "property": "effective masses", "method": {"name": "r²SCAN without spin–orbit coupling or phonons, as the bare bands' conductivity masses, averaged over each edge's carriers at 300 K", "program": "The DFT code and BoltzTraP2 26.3.1", "known_error": "We have no test on bands as narrow as its holes', whose masses depend strongly on the functional, and whose real carriers often hop as small polarons, while in our tests the electrons' masses of 12 semiconductors were 8% off HSE06's."}, "notes": ["A carrier's mass is the harmonic mean over directions.", "The distance to the next band is the least at one k-point, among the states within 0.1 eV of the edge.", "Values are capped at 50 mₑ. A heavier mass is only rough, and the interpolation's noise can make it far too light.", "Coordinates of k are in the reciprocal axes of the conventional cell.", "The remaining notes are on the crystal's structure and ground state.", "The gap in r²SCAN is typically 20 to 30% too narrow, by our tests."], "caution": "The crystal's structure or ground state is in some doubt; see the notes after the results.", "values": {"electron_mass_mₑ": 0.9, "electron_masses_by_direction_mₑ": {"along b": 0.78, "at 10° from the normal to the ab plane": 0.9, "at 10° from a": 1.1}, "electron_density_of_states_mass_mₑ": 0.88, "effective_density_of_conduction_states_at_300_K_per_cm3": 2.1e+19, "conduction_bottom_at": "Γ", "distance_to_the_next_conduction_band_eV": 0.48, "hole_mass_mₑ": 8.3, "hole_masses_by_direction_mₑ": {"along b": 3.0, "at 11° from c": "over 50", "at 11° from the normal to the bc plane": "over 50"}, "hole_density_of_states_mass_mₑ": 16, "effective_density_of_valence_states_at_300_K_per_cm3": 1.7e+21, "valence_top_at": "near k = (0.37, 0, −0.46)", "distance_to_the_next_valence_band_eV": 0.0}, "structure": {"cell": {"a": 14.497, "b": 5.511, "c": 10.567, "beta": 111.68}, "sites": [["Li", "4c", 0.25, 0.25, 0], ["Li", "4e", 0, 0.5739, 0.25], ["H", "8f", 0.096, 0.4417, 1.0119], ["H", "8f", 0.1413, 0.3743, 0.441], ["Br", "8f", 0.1312, 0.058, 0.2123], ["O", "8f", 0.0634, 0.179, 0.6521], ["O", "8f", 0.0645, 0.3008, 0.158], ["O", "8f", 0.1209, 0.4572, 0.9386], ["O", "8f", 0.1715, 0.0557, 0.3779], ["O", "8f", 0.2239, 0.0621, 0.1619]], "relaxed_in": "r²SCAN", "starting_structure": "a measured one from the Crystallography Open Database"}, "ground_state": {"method": "r²SCAN", "program": "dft", "energy_above_hull_meV_per_atom": 171, "magnetic_order": "none"}, "notes_on_the_results": {"notes": ["The valence band comes within 0.02 eV of its top at Γ too.", "Holes, whose edge lies at a point near k = (0.37, 0, −0.46): 2.99 mₑ along b, 66 at 11° from c and 73 at 11° from the normal to the bc plane, with a harmonic mean of 8.26. Their band comes within 0.02 eV of that edge at Γ, where the gap counts as direct. Their density-of-states mass, with all bands and valleys, is 16.5 mₑ. At the edge's own wavevector, the next band lies 0.02 eV lower. Among the states within 0.1 eV of the edge, that vertical distance falls to zero.", "The remaining notes are on the crystal's structure and ground state.", "Learned potentials relaxed some other structures of this formula and put them higher, and DFT didn't calculate them, so one may still be lower."]}, "run_times": {"this_property": ["r²SCAN single point with band energies, 5 runs (36 atoms, 30 k-points): from 16 s (bands at 46 k-points) to 1.8 min (bands at 320 k-points) on 16 vCPUs (AMD EPYC), summing to 3.5 min.", "r²SCAN single point with band energies (36 atoms, 30 k-points, bands at 1 k-point): 13 s on 4 vCPUs (AMD EPYC).", "BoltzTraP2, band interpolation and Boltzmann transport (36 atoms, 15 bands, 465 irreducible k-points): 7 s on 4 vCPUs (AMD EPYC).", "Together these used 57 vCPU-minutes."]}}